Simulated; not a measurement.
{"formula": "FeRh4In3", "space_group": "P4/mmm", "property": "plasma frequency and Fermi velocity", "method": {"name": "r²SCAN", "program": "The DFT code and BoltzTraP2 26.3.1", "known_error": "In our tests on 28 metals, its plasma frequencies missed the measured ones by 13% in the median and were mostly too high, most of all in the magnets Fe and FeSn, at 1.7 and 2.6 times the measured."}, "notes": ["BoltzTraP2 interpolated the bands from 612 irreducible k-points. The sums over the Fermi surface are at 300 K, without spin–orbit coupling. The plasma frequency is Drude's, unscreened. All electrons are taken to have one mean free path λ, which isn't calculated. Correlations that make electrons heavier are left out.", "These are the figures of the magnetic order that is given, and can change much with that order.", "The remaining notes are on the crystal's structure and ground state.", "r²SCAN puts the magnetic metals Cr, Fe and Co too low in energy beside many of their compounds, so one that has been made can seem unstable, most of all where that element is among its competing phases.", "r²SCAN can give a metal moments that are too large, or that the real one lacks, and can choose the wrong order."], "caution": "The crystal's structure or ground state is in some doubt; see the notes after the results.", "values": {"plasma_frequency_eV": 3.18, "rms_fermi_velocity_1e5_m_per_s": 4.44, "resistivity_times_mean_free_path_1e-16_ohm_m2": 25.0, "lowest_plasma_frequency_eV": 2.41, "highest_plasma_frequency_eV": 3.5, "resistivity_times_mean_free_path_along_best_axis_1e-16_ohm_m2": 21.7, "resistivity_times_mean_free_path_along_worst_axis_1e-16_ohm_m2": 36.1}, "structure": {"cell": {"a": 3.097, "c": 13.084}, "sites": [["Fe", "1a", 0, 0, 0], ["Rh", "2h", 0.5, 0.5, 0.1086], ["Rh", "2h", 0.5, 0.5, 0.3694], ["In", "1b", 0, 0, 0.5], ["In", "2g", 0, 0, 0.2405]], "relaxed_in": "r²SCAN", "starting_structure": "a calculated one from the Alexandria database"}, "ground_state": {"method": "r²SCAN", "program": "dft", "energy_above_hull_meV_per_atom": 7, "magnetic_order": "antiferromagnetic", "kind_of_order_is_decided_in_this_method": false}, "notes_on_the_results": {"notes": ["The plasma frequency is 3.50 eV in the ab plane and 2.41 along c, with a root mean square of 3.18. On their own k-mesh, these sums have 0.31 states per eV and atom at the Fermi level.", "The resistivity times λ is 21.7 × 10⁻¹⁶ Ω m² in the ab plane and 36.1 along c, with a harmonic mean of 25.0.", "The remaining notes are on the crystal's structure and ground state.", "The magnetic order is undecided, since the lowest states are too close to rank with confidence."]}, "run_times": {"this_property": ["r²SCAN single point with band energies, 8 runs (16 atoms, 338 k-points, spin-polarised): from 29 s (bands at 108 k-points) to 82 s (bands at 320 k-points) on 16 vCPUs (AMD EPYC), summing to 7.7 min.", "BoltzTraP2, band interpolation and Boltzmann transport, 4 runs (16 atoms): from 8 s (34 bands, 49 irreducible k-points) to 15 s (34 bands, 612 irreducible k-points) on 4 vCPUs (AMD EPYC), summing to 40 s.", "Together these used 2.1 vCPU-hours."]}}